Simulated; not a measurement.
{"formula": "MgIn2S4", "space_group": "Imma", "property": "the elastic constants, and the bulk, shear and Young's moduli", "method": {"name": "small strains, starting from the crystal as relaxed in BEEF-vdW", "program": "VASP 6.6.1", "run_in": "BEEF-vdW", "as_run": ["VASP strained the relaxed crystal, in BEEF-vdW."], "by_quantity": ["elastic constant C₁₁, elastic constant C₁₂, elastic constant C₁₃, elastic constant C₃₃, elastic constant C₄₄, elastic constant C₆₆: BEEF-vdW; in the model cell's axes, which needn't be the real crystal's"], "in_general": "The cell is strained slightly along each independent direction, its atoms are relaxed, and the elastic constants are read from the stresses, in the ground state's own method and magnetic order. The moduli are Hill's means for a dense polycrystal at 0 K. They say how a perfect crystal gives at first, and nothing of when it yields or breaks. Our DFT code, VASP or ABINIT gives the forces and stresses, and our own scripts fit the constants to them. Outside our DFT code they also relax the atoms, and they correct VASP's stress for its cutoff.", "caveats": ["The real crystal is a cubic spinel that is mostly inverse, with Mg and In mixed on the octahedral sites. This is an ordered model of the wholly inverse one, in Imma, whose a and b axes lie at 45° to the cube's."]}, "notes": ["VASP strained the relaxed crystal, in BEEF-vdW."], "structure": {"cell": {"a": 7.751, "b": 7.673, "c": 10.851}, "sites": [["Mg", "4a", 0, 0, 0], ["In", "4c", 0.25, 0.25, 0.25], ["In", "4e", 0, 0.25, 0.615], ["S", "8h", 0, 0.012, 0.2409], ["S", "8i", 0.227, 0.25, 0.0081]], "relaxed_in": "BEEF-vdW", "starting_structure": "a guess, made by putting its elements into the structure of NiFe2O4 from the Materials Project"}, "values": {"bulk_modulus_in_GPa": 63, "shear_modulus_in_GPa": 26, "Young's_modulus_in_GPa": 68}, "notes_on_the_results": {"notes": ["Elastic constants in GPa (atoms relaxed under strains of about 1%, x along a and y in the plane of a and b): C₁₁ = 111, C₁₂ = 29.5, C₁₃ = 54.3, C₂₂ = 100, C₂₃ = 52.5, C₃₃ = 82.5, C₄₄ = 37.4, C₅₅ = 39.1, C₆₆ = 13.9.", "A polycrystal, by Hill's mean: bulk modulus 62.9 GPa, shear modulus 25.7 GPa, Young's modulus 67.8 GPa, Poisson's ratio 0.32."]}, "run_times": {"this_calculation": ["The learned potential PET-OMat, finite-difference Hessian to precondition DFT's relaxation, 7 runs (14 atoms): 9 to 11 s each on 4 vCPUs (AMD EPYC), summing to 70 s.", "VASP, BEEF-vdW relaxation in a fixed cell for the elastic constants, 7 runs (14 atoms, 192 k-points): from 12 min (2 steps) to 27 min (3 steps) on 16 vCPUs, summing to 1.8 h.", "Together these used 29 vCPU-hours."]}}